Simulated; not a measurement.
{"formula": "LaNiPuS4", "space_group": "P2_1/m", "property": "band gap", "method": {"name": "HSE06, without phonons or spin–orbit coupling", "program": "dft", "known_error": "In our tests HSE06 left no gap in two magnets that are measured to have one of about 1 eV or more."}, "notes": ["The calculation keeps the crystal's symmetry, so it could miss a gap that needs orbitals or charges to order, or atoms to pair.", "The remaining notes are on the crystal's structure and ground state.", "A partly filled 5f shell has several states in r²SCAN, and a calculation can end in one that is up to 0.1 eV per atom above the lowest, with another gap and another ranking of the magnetic orders.", "r²SCAN puts the filled 5f levels of plutonium too high and the empty ones too low, which can close a gap, and then makes its magnetic order unreliable.", "Without a U, r²SCAN can turn an insulating sulfide or selenide with moments into a metal, as r²SCAN did GaV₄S₈ in our tests, though most such metals had no gap in HSE06 either.", "r²SCAN can give a metal moments that are too large, or that the real one lacks, and can choose the wrong order."], "caution": "Some of these results are doubtful; see the notes after them.", "structure": {"cell": {"a": 6.555, "b": 5.849, "c": 8.003, "beta": 107.74}, "sites": [["La", "2e", 0.2363, 0.25, 0.4332], ["Ni", "2e", 0.7446, 0.25, 0.8128], ["Pu", "2e", 0.2489, 0.25, 0.9404], ["S", "2e", 0.9199, 0.25, 0.0958], ["S", "2e", 0.927, 0.25, 0.62], ["S", "4f", 0.4914, 0.5065, 0.7566]], "relaxed_in": "r²SCAN", "starting_structure": "a calculated one from the Alexandria database"}, "values": {"band_gap_eV": 0.0}, "ground_state": {"method": "r²SCAN", "program": "dft", "energy_above_hull_meV_per_atom": 74, "band_gap_eV": 0.0, "band_gap_with_spin_orbit_eV": 0.0, "magnetic_order": "ferrimagnetic", "kind_of_order_is_decided_in_this_method": false}, "notes_on_the_results": {"notes": ["Neither spin has a gap at the Fermi level in HSE06.", "HSE06's state is the lower of two that were found with the d or f orbitals filled differently, by 10 meV per atom.", "The remaining notes are on the crystal's structure and ground state.", "The ground state's moments on plutonium are the spins alone, without the orbital moments that spin–orbit coupling brings. The real moments on plutonium, and their order, may be quite different, or they may vanish.", "The magnetic order is undecided, since the lowest states are too close to rank with confidence."]}, "run_times": {"this_property": ["HSE06 single point with band energies (14 atoms, 64 k-points, bands at 7 k-points, spin-polarised): 58 min on 16 vCPUs (Intel Xeon).", "HSE06 single point with band energies, 2 runs (14 atoms, 64 k-points, bands at 7 k-points, spin-polarised): 26 min each on 32 vCPUs (Intel Xeon).", "PBEsol+U single point, 4 runs (14 atoms, 12 k-points, spin-polarised): 24 to 80 s each on 4 vCPUs (Intel Xeon), summing to 2.8 min.", "PBEsol+U search for the lowest filling of the orbitals (14 atoms, 12 k-points, spin-polarised, light settings): 5.6 min on 4 vCPUs (Intel Xeon).", "HSE06 single point with band energies, with its SCF unconverged, 2 runs (14 atoms, 64 k-points, bands at 7 k-points, spin-polarised): 3.8 to 4.4 min each on 32 vCPUs (Intel Xeon).", "Together these used 48 vCPU-hours."]}}